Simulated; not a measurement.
{"formula": "Ir2PdSn4", "space_group": "R-3m", "property": "Mössbauer parameters", "of": {"nucleus": "119Sn"}, "method": {"name": "r²SCAN", "program": "dft", "known_error": "In our tests its isomer shifts missed 27 measured ones by 0.12 mm/s on average, and its splittings were typically a quarter off, and too large for tin(II)."}, "notes": ["The parameters are for atoms at rest. Velocities are for the γ ray of 23.87 keV. The splitting has the sign of eQVzz, for the excited level's tabulated quadrupole moment Q of −132 mb (Stone, IAEA, INDC(NDS)-0833, 2021). A site's number counts its element's sites in the structure's order.", "The isomer shift is against CaSnO₃ or SnO₂, from the density at the nucleus by a straight line that is fitted to the measured shifts of 27 sites. How well it ranks similar crystals hasn't been tested.", "Spin–orbit coupling is left out, which can move the gradients at and beside Ir and Sn. In our tests it moved some heavy elements' by next to nothing, and Bi's in Bi₂Se₃ by over half."], "structure": {"cell": {"a": 4.204, "c": 28.242}, "sites": [["Ir", "6c", 0, 0, 0.0982], ["Pd", "3a", 0, 0, 0], ["Sn", "6c", 0, 0, 0.1984], ["Sn", "6c", 0, 0, 0.3826]], "relaxed_in": "r²SCAN", "starting_structure": "a calculated one from the Alexandria database"}, "values": {"sites": {"Sn1": {"isomer_shift_mm_per_s": 1.62, "quadrupole_splitting_mm_per_s": -0.13, "Vzz_1e21_V_per_m2": 1.58, "asymmetry": 0, "Vzz_axis": "along c (towards a neighbouring Ir)"}, "Sn2": {"isomer_shift_mm_per_s": 1.89, "quadrupole_splitting_mm_per_s": -0.83, "Vzz_1e21_V_per_m2": 10.0, "asymmetry": 0, "Vzz_axis": "along c"}}, "mean_isomer_shift_mm_per_s": 1.75}, "ground_state": {"method": "r²SCAN", "program": "dft", "energy_above_hull_meV_per_atom": 33, "magnetic_order": "none"}, "notes_on_the_results": {"notes": ["By Löwdin's projections, Sn1's valence shell holds 1.35 s and 2.52 p electrons, of which the p orbital along the axis of Vzz holds 0.86 electrons, and the two across it 0.83 each on average; Sn2's valence shell holds 1.49 s and 2.54 p electrons, of which the p orbital along the axis of Vzz holds 0.78 electrons, and the two across it 0.88 each on average. These counts move charge from anions to cations, so they compare only between sites with like neighbours, and to about 0.03 electron. In our tests an imbalance of under 0.2 electron followed the gradient poorly. In a few test crystals an s electron was worth about +3.6 mm/s of shift, and a p electron −0.4."]}, "run_times": {"this_property": ["r²SCAN single point with electric field gradients (7 atoms, 3,267 k-points): 25 s on 16 vCPUs (Intel Xeon).", "r²SCAN single point with electric field gradients (7 atoms, 1,350 k-points): 39 s on 4 vCPUs (Intel Xeon).", "r²SCAN single point (7 atoms, 722 k-points): 36 s on 4 vCPUs (Intel Xeon).", "Together these used 12 vCPU-minutes."]}}